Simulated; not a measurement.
{"formula": "MgAu(SeO3)2", "space_group": "C2/m", "property": "effective masses", "method": {"name": "r²SCAN without spin–orbit coupling or phonons, as the bare bands' conductivity masses, averaged over each edge's carriers at 300 K", "program": "The DFT code and BoltzTraP2 26.3.1"}, "notes": ["A carrier's mass is the harmonic mean over directions.", "The distance to the next band is the least at one k-point, among the states within 0.1 eV of the edge.", "The masses are averaged over magnetic domains.", "Spin–orbit coupling on its heavy atoms can change the masses markedly.", "The moments are held in their order, which a real crystal may have lost at 300 K. Another order, even of nearly the same energy, can halve or double a heavy mass.", "The remaining notes are on the crystal's structure and ground state.", "r²SCAN can choose the wrong magnetic order, or give one to a crystal that really has none."], "caution": "Some of these results are doubtful; see the notes after them.", "values": {"electron_mass_mₑ": 3.4, "electron_masses_by_direction_mₑ": {"along b": 1.2, "at 13° from the normal to the ab plane": 20, "at 13° from a": 42}, "electron_density_of_states_mass_mₑ": 7.8, "effective_density_of_conduction_states_at_300_K_per_cm3": 5.5e+20, "distance_to_the_next_conduction_band_of_its_spin_eV": 1.94, "hole_mass_mₑ": 6.7, "hole_masses_by_direction_mₑ": {"along b": 3.6, "along c": 6.5, "normal to the bc plane": 48}, "hole_density_of_states_mass_mₑ": 12, "effective_density_of_valence_states_at_300_K_per_cm3": 1.1e+21, "distance_to_the_next_valence_band_of_its_spin_eV": 0.99}, "structure": {"cell": {"a": 8.398, "b": 5.426, "c": 6.55, "beta": 95.06}, "sites": [["Mg", "2a", 0, 0, 0], ["Au", "2c", 0, 0, 0.5], ["Se", "4i", 0.3512, 0, 0.2734], ["O", "4i", 0.2414, 0, 0.0545], ["O", "8j", 0.0164, 0.2557, 0.7536]], "relaxed_in": "r²SCAN", "starting_structure": "a calculated one from the Open Quantum Materials Database"}, "ground_state": {"method": "r²SCAN", "program": "dft", "energy_above_hull_meV_per_atom": 103, "magnetic_order": "antiferromagnetic"}, "notes_on_the_results": {"notes": ["The gap of these bands, 0.99 eV, is well under HSE06's, 2.27, so their edges may be other states than the real ones, or have other shapes.", "The magnetic cell is twice as large as the crystal's primitive cell. That folds the bands, so the next band can be the same one, brought from another wavevector.", "The remaining notes are on the crystal's structure and ground state.", "Without a U, the gap in r²SCAN of a compound with moments on an open d shell can be several times too narrow."], "on_the_method": {"known_error": "We have no test on magnets or on bands as narrow as its electrons' and holes', whose masses depend strongly on the functional, and whose real carriers often hop as small polarons."}}, "run_times": {"this_property": ["r²SCAN single point with band energies, 6 runs (20 atoms, 140 k-points, spin-polarised): from 24 s (bands at 1 k-point) to 64 s (bands at 320 k-points) on 16 vCPUs (AMD EPYC), summing to 4.7 min.", "BoltzTraP2, band interpolation and Boltzmann transport (20 atoms, 4 bands, 636 irreducible k-points): 11 s on 4 vCPUs (Intel Xeon).", "Together these used 76 vCPU-minutes."]}}